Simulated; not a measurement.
{"formula": "GeAs2Se4", "space_group": "R-3m", "property": "shifts of the vibrations at Γ with pressure", "method": {"name": "harmonic modes at Γ, from force constants by displacements in r²SCAN+rVV10, in cells with 2% less and more volume, with the shape and atoms relaxed", "program": "The DFT code, with our own scripts for the modes and their slopes", "known_error": "In our tests on 14 insulators without moments, half of 62 measured slopes, all under 10 cm⁻¹ per GPa, were met within 0.4, and nine in ten within 1.1."}, "notes": ["A Grüneisen parameter is −d ln ν/d ln V, and a slope is that times the frequency over the bulk modulus, both at zero pressure and 0 K.", "A line whose frequency is imaginary or zero is given no shift.", "Under 50 cm⁻¹ neither a Grüneisen parameter nor a slope counts as a value, since a small error in the forces can change them much.", "In our tests, two codes' Grüneisen parameters differed by up to 0.15 for lines above 170 cm⁻¹, and mostly by up to 0.4 for those from 90 to 150, and none under 90 was compared. For a line near 90 cm⁻¹ that pressure softens fast, they were −5.9 and −4.4.", "Polar modes are taken at their transverse frequencies.", "A negative frequency is an imaginary one."], "caution": "Some of these results are doubtful; see the notes after them.", "values": {"highest_mode_slope_cm-1_per_GPa": null, "highest_mode_gruneisen_parameter": null, "least_gruneisen_parameter_of_modes_from_50_cm-1": null, "modes": [{"frequency_cm-1": -64, "symmetry": "Eu", "allowed_in": "infrared", "gruneisen_parameter": null, "slope_cm-1_per_GPa": null, "kinetic_energy_and_motion": "As 45%, Se 41%; stretches As–Se"}, {"frequency_cm-1": 40, "symmetry": "Eg", "allowed_in": "Raman", "gruneisen_parameter": null, "slope_cm-1_per_GPa": null, "kinetic_energy_and_motion": "As 69%, Se 31%"}, {"frequency_cm-1": 74, "symmetry": "A1g", "allowed_in": "Raman", "gruneisen_parameter": null, "slope_cm-1_per_GPa": null, "kinetic_energy_and_motion": "Se 61%, As 39%"}, {"frequency_cm-1": 83, "symmetry": "Eu", "allowed_in": "infrared", "gruneisen_parameter": null, "slope_cm-1_per_GPa": null, "kinetic_energy_and_motion": "Ge 59%, Se 22%, As 19%"}, {"frequency_cm-1": 121, "symmetry": "Eg", "allowed_in": "Raman", "gruneisen_parameter": null, "slope_cm-1_per_GPa": null, "kinetic_energy_and_motion": "Se 71%, As 29%; stretches As–Se"}, {"frequency_cm-1": 122, "symmetry": "A2u", "allowed_in": "infrared", "gruneisen_parameter": null, "slope_cm-1_per_GPa": null, "kinetic_energy_and_motion": "Se 73%"}, {"frequency_cm-1": 145, "symmetry": "Eg", "allowed_in": "Raman", "gruneisen_parameter": null, "slope_cm-1_per_GPa": null, "kinetic_energy_and_motion": "Se 99%"}, {"frequency_cm-1": 146, "symmetry": "Eu", "allowed_in": "infrared", "gruneisen_parameter": null, "slope_cm-1_per_GPa": null, "kinetic_energy_and_motion": "Se 78%"}, {"frequency_cm-1": 164, "symmetry": "A1g", "allowed_in": "Raman", "gruneisen_parameter": null, "slope_cm-1_per_GPa": null, "kinetic_energy_and_motion": "Se 100%"}, {"frequency_cm-1": 169, "symmetry": "A2u", "allowed_in": "infrared", "gruneisen_parameter": null, "slope_cm-1_per_GPa": null, "kinetic_energy_and_motion": "Ge 62%, Se 33%"}, {"frequency_cm-1": 233, "symmetry": "A2u", "allowed_in": "infrared", "gruneisen_parameter": null, "slope_cm-1_per_GPa": null, "kinetic_energy_and_motion": "As 54%, Se 35%; stretches As–Se"}, {"frequency_cm-1": 242, "symmetry": "A1g", "allowed_in": "Raman", "gruneisen_parameter": null, "slope_cm-1_per_GPa": null, "kinetic_energy_and_motion": "As 61%, Se 39%; stretches As–Se"}], "bulk_modulus_GPa": 38, "percent_change_of_axes_for_1_percent_of_volume": {"a": 0.15, "c": 0.7}}, "structure": {"cell": {"a": 3.82, "c": 37.696}, "sites": [["Ge", "3a", 0, 0, 0], ["As", "6c", 0, 0, 0.4239], ["Se", "6c", 0, 0, 0.1282], ["Se", "6c", 0, 0, 0.2896]], "relaxed_in": "r²SCAN+rVV10", "starting_structure": "a calculated one, made by putting other elements into a structure from the Materials Project or the Crystallography Open Database and relaxing it with the learned potential PET-OMat"}, "ground_state": {"method": "r²SCAN+rVV10", "program": "dft", "energy_above_hull_meV_per_atom": 73, "magnetic_order": "none"}, "notes_on_the_results": {"notes": ["An imaginary frequency means that in r²SCAN+rVV10 the crystal would distort along that vibration. Moving the atoms along the vibration at 64i cm⁻¹ would lower the space group to Cm or C2, or further, depending on how its components are combined.", "No shift counts as a value, since the structure is unstable as calculated.", "Its harmonic spectrum, by frozen waves, has a mode of 67i cm⁻¹ at Γ, so the crystal may distort at 0 K, and all of this is for the undistorted structure.", "The remaining notes are on the crystal's structure and ground state.", "At its size, the gap in r²SCAN+rVV10 is typically 20 to 40% too narrow, by our tests, and can be under half the real one."]}, "run_times": {"this_property": ["r²SCAN+rVV10 relaxation in a fixed cell, 5 runs (7 atoms, 256 k-points): from 4 s (1 step) to 9 s (4 steps) on 16 vCPUs (AMD EPYC), summing to 36 s.", "r²SCAN+rVV10 finite-difference Γ-point phonons with their ground state, 3 runs (7 atoms, 256 k-points): 30 to 33 s each on 16 vCPUs (AMD EPYC), summing to 95 s.", "Together these used 35 vCPU-minutes."]}}